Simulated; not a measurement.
{"formula": "LaPdAuGe2", "space_group": "P4/nmm", "property": "surface energy and work function", "of": {"face": "(0 0 1)", "termination": "half a plane of Au, with Ge at 1.47 Å beneath it as cut"}, "method": {"name": "r²SCAN on a slab", "program": "dft", "known_error": "In our r²SCAN tests, work functions were 0.2 eV too low on average and up to 0.7 (37 faces of 16 crystals), and five elements' mean surface energies within 21% of measurement; compounds' are untested."}, "notes": ["The surface stress is rough: in our test on one face of a metal, it went from 0.8 to 1.9 N/m with the mesh and the thickness.", "The cut leaves half of one plane on each side, and a face that ends in a whole plane can have very different values.", "The cut breaks 20.4 Au–Ge (2.66 Å), 20.4 La–Au (3.43 Å) and 10.2 Au–Au (3.13 Å) bonds per nm², for the two new faces together.", "The slab is bare and stoichiometric. A learned potential (PET-OMat) chose its cut and starting positions, from which r²SCAN relaxed it. A reconstruction may have been missed, and no other thickness was tried.", "The values leave out spin–orbit coupling."], "values": {"surface_energy_J_per_m2": 1.15, "work_function_eV": 4.51, "tensile_surface_stress_averaged_over_directions_N_per_m": 0.0, "outer_atoms_move_out_from_slab_middle_A": {"Au": -0.52}}, "structure": {"origin_choice": 2, "cell": {"a": 4.427, "c": 10.278}, "sites": [["La", "2c", 0.25, 0.25, 0.2546], ["Pd", "2c", 0.25, 0.25, 0.6179], ["Au", "2a", 0.75, 0.25, 0], ["Ge", "2b", 0.75, 0.25, 0.5], ["Ge", "2c", 0.25, 0.25, 0.8573]], "relaxed_in": "r²SCAN", "starting_structure": "a guess, made by putting other elements into another crystal's structure, and relaxing or resizing it with learned potentials", "slab": {"atoms": 40, "thickness_A": 20.6, "surface_cell": {"a": 6.26, "b": 6.26, "gamma": 90.0}}}, "ground_state": {"method": "r²SCAN", "program": "dft", "energy_above_hull_meV_per_atom": 0, "magnetic_order": "none"}, "notes_on_the_results": {"notes": ["Another cut of this face gives 1.37 J/m², as the mean of its two sides."]}, "run_times": {"this_property": ["The learned potential PET-OMat, first guess at the structure, which DFT may not use (10 atoms): 11 s on 4 vCPUs (AMD EPYC).", "The learned potential PET-OMat, screening and relaxations of candidate slabs, 3 runs (at most 112 atoms): from 31 s (1 face) to 5.4 min (13 faces) on 16 vCPUs (AMD EPYC), summing to 6.8 min.", "r²SCAN relaxation in a fixed cell, 4 runs (cell with vacuum): from 35 s (20 atoms, 81 k-points, 6 steps) to 2.4 min (40 atoms, 36 k-points, 5 steps) on 16 vCPUs (Intel Xeon), summing to 6.2 min.", "r²SCAN single point, 8 runs: from 11 s (10 atoms, 1,183 k-points) to 91 s (40 atoms, 81 k-points, cell with vacuum) on 16 vCPUs, summing to 5.3 min.", "Together these used 4.9 vCPU-hours.", "These runs were for 4 cuts of its faces together."]}}